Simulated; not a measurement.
{"formula": "Y2Ir5SnSi2", "space_group": "P4/mbm", "property": "Mössbauer parameters", "of": {"nucleus": "119Sn"}, "method": {"name": "r²SCAN", "program": "dft", "known_error": "In our tests its isomer shifts missed 27 measured ones by 0.12 mm/s on average, and its splittings were typically a quarter off, and too large for tin(II)."}, "notes": ["The parameters are for atoms at rest. Velocities are for the γ ray of 23.87 keV. The splitting has the sign of eQVzz, for the excited level's tabulated quadrupole moment Q of −132 mb (Stone, IAEA, INDC(NDS)-0833, 2021).", "The isomer shift is against CaSnO₃ or SnO₂, from the density at the nucleus by a straight line that is fitted to the measured shifts of 27 sites. How well it ranks similar crystals hasn't been tested.", "Spin–orbit coupling is left out, which can move the gradients at and beside Ir and Sn. In our tests it moved some heavy elements' by next to nothing, and Bi's in Bi₂Se₃ by over half."], "structure": {"cell": {"a": 9.685, "c": 3.572}, "sites": [["Y", "4g", 0.1763, 0.6763, 0], ["Ir", "2c", 0, 0.5, 0.5], ["Ir", "8j", 0.069, 0.2169, 0.5], ["Sn", "2a", 0, 0, 0], ["Si", "4g", 0.3785, 0.8785, 0]], "relaxed_in": "r²SCAN", "starting_structure": "a calculated one from the Alexandria database"}, "values": {"sites": {"Sn": {"isomer_shift_mm_per_s": 1.35, "quadrupole_splitting_mm_per_s": -0.25, "Vzz_1e21_V_per_m2": 3.0, "asymmetry": 0, "Vzz_axis": "along c"}}}, "ground_state": {"method": "r²SCAN", "program": "dft", "energy_above_hull_meV_per_atom": 66, "magnetic_order": "none"}, "notes_on_the_results": {"notes": ["By Löwdin's projections, Sn's valence shell holds 1.36 s and 2.82 p electrons, of which the p orbital along the axis of Vzz holds 0.89 electrons, and the two across it 0.97 each on average. These counts move charge from anions to cations, so they compare only between sites with like neighbours, and to about 0.03 electron. In our tests an imbalance of under 0.2 electron followed the gradient poorly. In a few test crystals an s electron was worth about +3.6 mm/s of shift, and a p electron −0.4."]}, "run_times": {"this_property": ["r²SCAN single point with electric field gradients, 2 runs (20 atoms): 20 s (252 k-points) and 48 s (550 k-points) on 16 vCPUs (Intel Xeon).", "r²SCAN single point (20 atoms, 252 k-points): 36 s on 16 vCPUs (Intel Xeon).", "Together these used 28 vCPU-minutes."]}}